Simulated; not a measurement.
{"formula": "C16H28CuN4O14", "space_group": "P-1", "property": "relaxed structure and formation energy", "method": {"name": "r²SCAN+rVV10", "program": "dft", "known_error": "On molecular and organic crystals with hydrogen in our tests, none with a Hubbard U, it put 14 formation energies 0.1 eV per atom below their measured enthalpies, and made volumes 5% too small, on average. Its competing phases and elements may have used any of our builds. Put on one zero, their energies agreed within 0.13 meV per atom in nine of ten, but about one magnetic run in fifty ended in another state."}, "notes": ["The hull is built from a list of measured and predicted phases of these elements, in the same method. Most of those were relaxed by a learned potential and then loosely by DFT, which in a few left the potential's cell as it was.", "In our tests the cohesive energies of 22 transition metals missed by 0.4 eV per atom on average, and a compound carries its elements' errors in proportion.", "The formation energy leaves out zero-point energy, which matters with so much hydrogen, and in our tests those of compounds rich in N–H bonds lay 0.06 to 0.19 eV per atom below their measured enthalpies.", "The cohesive energy is relative to free atoms, and not to free molecules.", "An organic compound can lie far above the hull and still keep, since its bonds change only over high barriers.", "The groups are judged by their atoms' distances, and leave out bonds to metals.", "A label such as N1 counts that element's sites, in the structure's order.", "The formation energy is relative to N₂ molecules, H₂ molecules, fcc Cu, graphite and O₂ molecules.", "Our list of phases has no other structure of this formula, so none was compared.", "r²SCAN binds monovalent Cu in oxides too weakly against divalent Cu and the metal, by about 0.1 eV for each Cu atom in our test against measurement. So it makes Cu₂O unstable against CuO and Cu, though the real one is stable.", "Without a U, the gap in r²SCAN+rVV10 of a compound with moments on an open d shell can be several times too narrow.", "r²SCAN+rVV10 can choose the wrong magnetic order, or give one to a crystal that really has none."], "caution": "Some of these results are doubtful; see the notes after them.", "values": {"formation_energy_eV_per_atom": -0.607, "energy_above_hull_meV_per_atom": 133, "cohesive_energy_eV_per_atom": 4.61, "band_gap_eV": 2.0, "gap_is_direct": false, "least_direct_gap_eV": 2.23, "density_g_per_cm3": 1.76, "volume_Å3_per_atom": 8.45, "magnetic_order": "ferromagnetic", "kind_of_order_is_decided_in_this_method": false, "net_moment_μB_per_formula_unit": 1.0, "covalent_groups_of_non_metals_per_formula_unit": {"C7H3NO4": 2, "C2H10N2": 1, "H2O": 6}, "dimensions_of_bonding": 0, "is_polar": false, "nearest_neighbours_Å": {"H–O": 0.97, "N–H": 1.04, "H–C": 1.08, "C–O": 1.25, "N–C": 1.34, "C–C": 1.39, "Cu–O": 1.96}, "neighbours": {"N1": "2 C at 1.34 Å (119° apart) and 1 Cu at 2.00 Å", "N2": "3 H (2 at 1.04 and 1 at 1.05 Å) and 1 C at 1.47 Å", "H1, H2, H3 and H6": "1 O at 0.97 to 0.98 Å, facing 1 O at 1.80 to 1.92 Å (O–H···O 163 to 172°)", "H4, H5, H8, H9 and H10": "1 C at 1.08 to 1.09 Å", "H7 and H12": "1 O at 0.99 Å, facing 1 O at 1.63 to 1.64 Å (O–H···O 165 to 172°)", "H11, H13 and H14": "1 N at 1.04 to 1.05 Å, facing 1 O at 1.70 to 1.73 Å (N–H···O 153 to 174°)", "Cu": "4 O (2 at 1.96 and 2 at 2.56 Å) and 2 N at 2.00 Å", "C1 and C2": "1 H at 1.08 Å, 1 N at 1.34 Å and 1 C at 1.39 Å (N–C–C 122 to 123°)", "C3 and C4": "3 C at 1.39 to 1.51 Å", "C5 and C6": "2 O at 1.25 to 1.27 Å (125° apart) and 1 C at 1.50 to 1.51 Å", "C7": "1 H at 1.08 Å and 2 C at 1.39 Å (C–C–C 119°)", "C8": "2 H at 1.09 Å (109° apart), 1 N at 1.47 Å and 1 C at 1.51 Å (N–C–C 109°)", "O1": "2 H at 0.97 and 0.98 Å (104° apart)", "O2": "2 H at 0.97 and 0.98 Å (107° apart) and 1 Cu at 2.56 Å", "O3, O5, O6 and O7": "1 C at 1.25 to 1.27 Å", "O4": "2 H at 0.99 Å (105° apart) and 1 Cu at 1.96 Å"}, "lowest_mixture_of_other_formulas": [{"formula": "(NH4)4(CO3)(HCO3)2·H2O", "space_group": "Fmm2", "share_of_atoms": 0.587, "formation_energy_eV_per_atom": -0.915, "structure_is_from": "the Materials Project"}, {"formula": "C", "share_of_atoms": 0.206}, {"formula": "H2O", "space_group": "R-3", "share_of_atoms": 0.191, "formation_energy_eV_per_atom": -1.067, "structure_is_from": "the Materials Project"}, {"formula": "Cu", "share_of_atoms": 0.016}], "energy_above_that_mixture_meV_per_atom": 133}, "structure": {"cell": {"a": 6.532, "b": 8.424, "c": 10.877, "alpha": 77.97, "beta": 76.06, "gamma": 67.55}, "sites": [["N", "2i", 0.1428, 0.7481, 0.9803], ["N", "2i", 0.4518, 0.2354, 0.4869], ["H", "2i", 0.099, 0.6094, 0.3791], ["H", "2i", 0.1294, 0.6573, 0.5005], ["H", "2i", 0.1243, 0.8738, 0.2941], ["H", "2i", 0.1311, 0.6899, 0.1747], ["H", "2i", 0.1568, 0.7838, 0.7852], ["H", "2i", 0.2227, 0.0156, 0.2159], ["H", "2i", 0.2781, 0.1415, 0.8499], ["H", "2i", 0.2911, 0.9957, 0.4624], ["H", "2i", 0.3373, 0.9657, 0.621], ["H", "2i", 0.3673, 0.2563, 0.9667], ["H", "2i", 0.3215, 0.2826, 0.4347], ["H", "2i", 0.4099, 0.9409, 0.8787], ["H", "2i", 0.3855, 0.2583, 0.5818], ["H", "2i", 0.4484, 0.69, 0.5532], ["Cu", "1a", 0, 0, 0], ["C", "2i", 0.1731, 0.6356, 0.0866], ["C", "2i", 0.1903, 0.6876, 0.8681], ["C", "2i", 0.2542, 0.4574, 0.0857], ["C", "2i", 0.2692, 0.5115, 0.8589], ["C", "2i", 0.2724, 0.3403, 0.2106], ["C", "2i", 0.2983, 0.4512, 0.7328], ["C", "2i", 0.3049, 0.3947, 0.9698], ["C", "2i", 0.4201, 0.9499, 0.5221], ["O", "2i", 0.0695, 0.7089, 0.422], ["O", "2i", 0.1276, 0.9517, 0.2137], ["O", "2i", 0.1881, 0.4115, 0.3102], ["O", "2i", 0.2803, 0.0384, 0.9145], ["O", "2i", 0.3006, 0.5567, 0.6332], ["O", "2i", 0.3131, 0.2961, 0.7364], ["O", "2i", 0.3668, 0.179, 0.2082]], "relaxed_in": "r²SCAN+rVV10", "before_relaxation": {"source": "a measured one from the Crystallography Open Database", "space_group": "P-1", "cell": {"a": 6.87, "b": 8.476, "c": 10.987, "alpha": 77.57, "beta": 74.59, "gamma": 67.86}, "sites": [["N", "2i", 0.1356, 0.7474, 0.9838], ["N", "2i", 0.4609, 0.2332, 0.4863], ["H", "2i", 0.0969, 0.6247, 0.3877], ["H", "2i", 0.1018, 0.6858, 0.4943], ["H", "2i", 0.1304, 0.8932, 0.2723], ["H", "2i", 0.1382, 0.6748, 0.1657], ["H", "2i", 0.1588, 0.7659, 0.8003], ["H", "2i", 0.2291, 0.01, 0.1945], ["H", "2i", 0.2672, 0.1286, 0.8484], ["H", "2i", 0.3195, 0.9949, 0.4651], ["H", "2i", 0.3448, 0.9697, 0.6066], ["H", "2i", 0.3555, 0.2809, 0.9652], ["H", "2i", 0.368, 0.27, 0.442], ["H", "2i", 0.3766, 0.9563, 0.8762], ["H", "2i", 0.41, 0.254, 0.5623], ["H", "2i", 0.452, 0.714, 0.543], ["Cu", "1a", 0, 0, 0], ["C", "2i", 0.1707, 0.6339, 0.0881], ["C", "2i", 0.1815, 0.6874, 0.873], ["C", "2i", 0.2538, 0.4579, 0.0849], ["C", "2i", 0.2615, 0.5134, 0.861], ["C", "2i", 0.2832, 0.3393, 0.2085], ["C", "2i", 0.2919, 0.4567, 0.7345], ["C", "2i", 0.2993, 0.3983, 0.9699], ["C", "2i", 0.4226, 0.952, 0.5202], ["O", "2i", 0.0713, 0.7142, 0.4208], ["O", "2i", 0.1456, 0.9546, 0.2006], ["O", "2i", 0.2163, 0.4064, 0.3075], ["O", "2i", 0.2598, 0.0374, 0.8969], ["O", "2i", 0.2886, 0.5646, 0.6378], ["O", "2i", 0.316, 0.3019, 0.735], ["O", "2i", 0.3708, 0.1814, 0.2017]]}}, "measured": ["Measured at 294 K: a = 6.870 Å, b = 8.476 Å, c = 10.987 Å, α = 77.57°, β = 74.59° and γ = 67.86° (Dorazco-Gonzalez et al., Acta Crystallographica E, 2006; COD 2208961). The relaxed volume is 6.0% smaller. In the measured cell, the relaxed fractional coordinates put every atom but H within 0.28 Å of its measured place, and every H within 0.33 Å. A measured place of H is often rough, above all where it was found with X-rays, which hardly see H and put it too near the atom that it is bonded to."], "notes_on_the_results": {"notes": ["DFT reaches this structure both by itself and after a learned potential has taken the relaxation's first steps. No distortion of lower symmetry was looked for, except any that an order of spins or orbitals brings, so the crystal may be unstable against one.", "Another state ties with parallel spins, which are shown by convention.", "The lowest orders that were compared lie within 1 meV per magnetic atom of each other, so in this method the crystal would order only below about 10 K, if at all, unless other pairs of spins couple more strongly.", "Its volume ends 6% smaller than in the measured structure from which it began. The calculation leaves out thermal and zero-point expansion.", "The strongest bonds, judged by their lengths, form separate CuC₁₄O₁₀N₂H₁₀, C₂H₁₀N₂ and H₂O groups, and the shortest contact between those is H–O at 1.63 Å. That joins two of one kind of part, and not parts of different kinds. Between atoms other than H it is Cu–O at 2.56 Å.", "The magnetic order is undecided, since the lowest states are too close to rank with confidence.", "The gap depends on the order: in r²SCAN+rVV10 and on the same k-points, another state, with opposed spins and no net moment, has a gap that is 0.07 eV wider.", "The band gap runs from the top of the valence bands at the zone-boundary point k = (0, 0.5, 0) in the majority spin to the bottom of the conduction bands at the zone-boundary point k = (0, 0, 0.5) in the other. The least direct gap within one spin lies at the zone-boundary point k = (0, 0, 0.5). Here k is in the reciprocal axes of the conventional cell."]}, "run_times": {"relaxation_and_ground_state": ["The learned potential PET-MAD, first guess at the structure, which DFT may not use (63 atoms): 35 s on 4 vCPUs (Intel Xeon).", "r²SCAN+rVV10 single point, 18 runs: from 5 s (63 atoms, 12 k-points, light settings) to 13 s (63 atoms, 18 k-points, spin-polarised) on 16 vCPUs (AMD EPYC), summing to 2.8 min.", "r²SCAN+rVV10 relaxation, 6 runs (spin-polarised): from 9 s (63 atoms, 18 k-points, 2 steps) to 95 s (126 atoms, 48 k-points, 2 steps) on 16 vCPUs, summing to 4.4 min.", "r²SCAN+rVV10 single point with band energies, 2 runs (63 atoms, 96 k-points, spin-polarised): 43 s (bands at 30 k-points) and 49 s (bands at 86 k-points) on 16 vCPUs (AMD EPYC).", "Together these used 2.4 vCPU-hours."]}}